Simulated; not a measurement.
{"formula": "Ge8Se7S", "space_group": "P-1", "property": "surface energy and band edges", "of": {"face": "(1 -1 2)", "termination": "4 Se, with Se3S at 0.34 Å beneath it as cut"}, "method": {"name": "r²SCAN+rVV10 on a slab, with HSE06 for the band edges that are marked so", "program": "dft", "known_error": "In our tests on ten faces, ionisation energies were on average 0.4 eV off in HSE06 and 0.8 in r²SCAN, and up to 1.1 and 1.7 too low (MgO), and seven faces' affinities 0.3 and 0.4 eV off on average, and up to 0.9 and 1.2; the surface energy is untested."}, "notes": ["The band edges are the crystal's own, and leave out the face's states in the gap.", "Layers, chains or molecules can stay where the learned potential left them, with forces under the limit, so the outer atoms' moves are unsure.", "The cut breaks 3.7 Ge–Se (2.56 to 2.57 Å) bonds per nm², for the two new faces together.", "The slab is bare and stoichiometric. A learned potential (PET-OMat) chose its cut and starting positions, from which r²SCAN+rVV10 relaxed it, with its middle held. A reconstruction may have been missed."], "caution": "The crystal's structure or ground state is in some doubt; see the notes after the results.", "structure": {"cell": {"a": 8.805, "b": 8.805, "c": 11.539, "alpha": 73.81, "beta": 73.65, "gamma": 62.17}, "sites": [["Ge", "2i", 0.088, 0.2162, 0.1227], ["Ge", "2i", 0.0898, 0.4721, 0.6256], ["Ge", "2i", 0.1533, 0.0244, 0.8768], ["Ge", "2i", 0.1587, 0.7781, 0.3762], ["Ge", "2i", 0.3332, 0.7267, 0.6297], ["Ge", "2i", 0.3495, 0.4641, 0.1214], ["Ge", "2i", 0.4004, 0.2845, 0.8785], ["Ge", "2i", 0.409, 0.0274, 0.3754], ["Se", "2i", 0.0305, 0.5211, 0.1459], ["Se", "2i", 0.1023, 0.0964, 0.3512], ["Se", "2i", 0.1471, 0.1537, 0.6481], ["Se", "2i", 0.2808, 0.7701, 0.1469], ["Se", "2i", 0.358, 0.3437, 0.3496], ["Se", "2i", 0.3936, 0.4076, 0.6505], ["Se", "2i", 0.4698, 0.9778, 0.8529], ["S", "2i", 0.2156, 0.7361, 0.8467]], "relaxed_in": "r²SCAN+rVV10", "starting_structure": "an ordered model of a disordered alloy, made by putting other elements into a structure from the Materials Project or the Crystallography Open Database and relaxing it with the learned potential PET-OMat", "slab": {"atoms": 160, "thickness_A": 17.5, "surface_cell": {"a": 14.67, "b": 15.08, "gamma": 104.9}}}, "values": {"surface_energy_J_per_m2": 0.37, "ionisation_energy_eV": 5.31, "electron_affinity_eV": 4.23, "ionisation_energy_hse06_eV": 5.43, "electron_affinity_hse06_eV": 4.02, "gap_at_face_eV": 0.97, "filled_surface_states_above_valence_top_eV": 0.11, "tensile_surface_stress_averaged_over_directions_N_per_m": 0.2, "outer_atoms_move_out_from_slab_middle_A": {"Se": 0.06}}, "ground_state": {"method": "r²SCAN+rVV10", "program": "dft", "energy_above_hull_meV_per_atom": 30, "magnetic_order": "none"}, "notes_on_the_results": {"notes": ["Relaxing forms new Ge–Se bonds of 2.60 Å in place of severed ones.", "The remaining notes are on the crystal's structure and ground state.", "At its size, the gap in r²SCAN+rVV10 is typically 20 to 40% too narrow, by our tests, and can be under half the real one."]}, "run_times": {"this_property": ["The learned potential PET-OMat, first guess at the structure, which DFT may not use (32 atoms): 10 s on 4 vCPUs (Intel Xeon).", "The learned potential PET-OMat, screening and relaxations of candidate slabs, 3 runs (at most 128 atoms): from 2.2 min (1 face) to 9.6 min (19 faces) on 16 vCPUs (AMD EPYC), summing to 14 min.", "r²SCAN+rVV10 relaxation in a fixed cell, 8 runs (4 k-points, cell with vacuum): from 20 s (32 atoms, 5 steps) to 5.2 min (160 atoms, 6 steps) on 16 vCPUs (AMD EPYC), summing to 19 min.", "r²SCAN+rVV10 single point, 15 runs: from 10 s (32 atoms, 4 k-points, cell with vacuum) to 2.8 min (160 atoms, 4 k-points, cell with vacuum) on 16 vCPUs (AMD EPYC), summing to 12 min.", "r²SCAN+rVV10 single point with band energies, 6 runs: from 10 s (32 atoms, 12 k-points, bands at 1 k-point) to 7.7 min (160 atoms, 4 k-points, bands at 14 k-points, cell with vacuum) on 16 vCPUs (AMD EPYC), summing to 18 min.", "HSE06 single point with band energies (32 atoms, 12 k-points, bands at 3 k-points): 77 s on 32 vCPUs (Intel Xeon).", "HSE06 single point, 2 runs (32 atoms, 4 k-points, cell with vacuum): 12 to 13 min each on 16 vCPUs (AMD EPYC).", "HSE06 single point, 2 runs (96 atoms, 1 k-point, cell with vacuum): 48 to 61 min each on 32 vCPUs (Intel Xeon).", "Together these used 82 vCPU-hours.", "These runs were for 4 cuts of its faces together."]}}